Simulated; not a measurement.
{"series": "One C atom in each repeat of the asymmetric 52.2° boundary (3 -4 0)/(2 -11 10) (Σ75) of W (bcc)", "what_changes": "its site, of which the three lowest are chosen and the rest sampled", "about": "These values are gathered from the members' own records, and the series may have further members that aren't given here. A pair of members is compared in the methods that have both. The methods disagree on it if two put it in opposite orders, each by more than any stated margin, and it's otherwise too close to tell if one is within that margin. Signs are counted likewise. A percentage is null where the mean size is within the margin. Agreement between methods doesn't show that they're right.", "quantities": [{"quantity": "the added specific resistance at 300 K, in fΩ m²", "methods_and_checks": ["Plane-wave DFT, of one flat boundary in a small repeat, which r²SCAN relaxed from learned potentials' proposals. Clean, it has about 1.6 fΩ m² in r²SCAN. A resistance is from the Landauer transmission, and leaves out the perfect crystals' ballistic one. We found no usable measurement of what a known amount of an impurity adds to a boundary's resistance. On elemental metals' clean boundaries this method missed its lab check, as in earlier studies, since real polycrystals resisted up to several times as much. These energies haven't been compared with measurements."], "members": [{"member": "number 1 of a learned potential's 135 sites", "r²SCAN": -0.026, "PBEsol": -0.013, "LAK": -0.044}, {"member": "number 2 of a learned potential's 135 sites", "r²SCAN": -0.004, "PBEsol": -0.003, "LAK": -0.05}, {"member": "number 3 of a learned potential's 135 sites", "r²SCAN": -0.019, "PBEsol": -0.005, "LAK": -0.046}, {"member": "number 17 of a learned potential's 135 sites", "r²SCAN": -0.005, "PBEsol": 0.006, "LAK": -0.038}, {"member": "number 43 of a learned potential's 135 sites", "r²SCAN": 0.04, "PBEsol": 0.04, "LAK": 0.04}, {"member": "number 70 of a learned potential's 135 sites", "r²SCAN": 0.07, "PBEsol": 0.08, "LAK": 0.06}, {"member": "number 96 of a learned potential's 135 sites", "r²SCAN": 0.008, "PBEsol": 0.017, "LAK": -0.026}, {"member": "number 122 of a learned potential's 135 sites", "r²SCAN": 0.02, "PBEsol": 0.02, "LAK": 0.01}], "agreement": {"margin": 0.03, "all methods": {"on_each_member's_sign": {"agree": 2, "disagree": 0, "too_close_to_tell": 6}, "on_each_pair's_order": {"agree": 11, "disagree": 0, "too_close_to_tell": 17}}, "PBEsol against r²SCAN": {"on_each_member's_sign": {"agree": 2, "disagree": 0, "too_close_to_tell": 6}, "on_each_pair's_order": {"agree": 11, "disagree": 0, "too_close_to_tell": 17}, "mean_difference": 0.00725, "mean_absolute_difference_as_percent_of_the_mean_size": null, "mean_absolute_difference_in_changes_between_members_as_percent_of_their_mean_size": 18.4}, "LAK against r²SCAN": {"on_each_member's_sign": {"agree": 2, "disagree": 0, "too_close_to_tell": 6}, "on_each_pair's_order": {"agree": 13, "disagree": 0, "too_close_to_tell": 15}, "mean_difference": -0.0223, "mean_absolute_difference_as_percent_of_the_mean_size": null, "mean_absolute_difference_in_changes_between_members_as_percent_of_their_mean_size": 49.3}}}, {"quantity": "the segregation energy from the bulk, in eV for each guest, which favours the boundary if negative", "methods_and_checks": ["Plane-wave DFT, of one flat boundary in a small repeat, which r²SCAN relaxed from learned potentials' proposals. Clean, it has about 1.6 fΩ m² in r²SCAN. A resistance is from the Landauer transmission, and leaves out the perfect crystals' ballistic one. We found no usable measurement of what a known amount of an impurity adds to a boundary's resistance. On elemental metals' clean boundaries this method missed its lab check, as in earlier studies, since real polycrystals resisted up to several times as much. These energies haven't been compared with measurements."], "members": [{"member": "number 1 of a learned potential's 135 sites", "r²SCAN": -2.72, "PBEsol": -2.69, "RPBE": -2.45}, {"member": "number 2 of a learned potential's 135 sites", "r²SCAN": -2.82, "PBEsol": -2.77, "RPBE": -2.5}, {"member": "number 3 of a learned potential's 135 sites", "r²SCAN": -2.61, "PBEsol": -2.55, "RPBE": -2.35}, {"member": "number 17 of a learned potential's 135 sites", "r²SCAN": -2.28, "PBEsol": -2.26, "RPBE": -2.12}, {"member": "number 43 of a learned potential's 135 sites", "r²SCAN": -1.63, "PBEsol": -1.68, "RPBE": -1.54}, {"member": "number 70 of a learned potential's 135 sites", "r²SCAN": -1.52, "PBEsol": -1.5, "RPBE": -1.42}, {"member": "number 96 of a learned potential's 135 sites", "r²SCAN": -0.83, "PBEsol": -0.81, "RPBE": -0.76}, {"member": "number 122 of a learned potential's 135 sites", "r²SCAN": -0.36, "PBEsol": -0.3, "RPBE": -0.32}], "agreement": {"margin": 0.1, "all methods": {"on_each_member's_sign": {"agree": 8, "disagree": 0}, "on_each_pair's_order": {"agree": 26, "disagree": 0, "too_close_to_tell": 2}}, "PBEsol against r²SCAN": {"on_each_member's_sign": {"agree": 8, "disagree": 0}, "on_each_pair's_order": {"agree": 27, "disagree": 0, "too_close_to_tell": 1}, "mean_difference": 0.0263, "mean_absolute_difference_as_percent_of_the_mean_size": 2.1, "mean_absolute_difference_in_changes_between_members_as_percent_of_their_mean_size": 3.5}, "RPBE against r²SCAN": {"on_each_member's_sign": {"agree": 8, "disagree": 0}, "on_each_pair's_order": {"agree": 26, "disagree": 0, "too_close_to_tell": 2}, "mean_difference": 0.164, "mean_absolute_difference_as_percent_of_the_mean_size": 8.9, "mean_absolute_difference_in_changes_between_members_as_percent_of_their_mean_size": 11.5}}}]}